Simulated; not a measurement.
{"property": "adsorption energy", "adsorbate": "AlCl3", "adsorbate_name": "aluminium trichloride", "adsorbate_formula": "AlCl3", "surface": "Ru(0001), with a full layer of H in fcc hollows", "series": ["Adsorption of the methylaluminium chlorides on Ru(0001), with a full layer of H in fcc hollows, changing the number of Cl", "Adsorption of compounds of Al on Ru(0001), with a full layer of H in fcc hollows, changing the ligands", "Adsorption of the compounds MCl3 on Ru(0001), with a full layer of H in fcc hollows, changing the central atom M", "Adsorption of AlCl3 on Ru(0001), changing how the surface is ended"], "definition": "The energy of the slab with one adsorbate, less those of the relaxed clean slab and the free adsorbate, so that a negative one means binding. It has no zero-point, thermal or spin–orbit term.", "method": "Plane-wave PAW DFT, with a dipole correction and Gaussian smearing of 0.2 eV, extrapolated to none. r²SCAN+rVV10 relaxed the slabs at a cutoff of 570 eV with a shifted 2×2 mesh, and their energies are single points with a shifted 3×3 mesh. rev-vdW-DF2 and vdW-DF2 each relaxed the lowest structure and its references again, with no search of its own (so a looser form may be lower in it) and with the slab scaled to its own lattice, at 510 eV (570 for vdW-DF2). The free adsorbate is in a box, at Γ with 0.01 eV of smearing. The DFT code's cutoffs are the middle of a smooth edge, and its single points have its search for lower electronic states. The slab's runs have no spin.", "slab": "The slab was cut from the bulk crystal, with 4 atomic layers. The lowest 2 are held at the bulk's places. Its cell has 64 Ru and 16 H, and one adsorbate on one side, which is 0.99 per nm².", "search": "The learned potential PET-MAD with D3 and another learned potential proposed poses from 208 starts and 48 further moves. DFT took a few steps in 10 trials, and went on to relax 3. The search was for the whole molecule, and didn't look for its reactions, whose products may lie much lower. Starts were put in contact, so a barrier may lie between the gas and a structure here.", "known_errors": "This sort of face wasn't checked against measurements. On others r²SCAN+rVV10 mostly bound small adsorbates too strongly, with mean errors of 23% for atoms, radicals and CO on bare metals, 31% for other molecules there and 41% on bare conducting compounds. Against the RPA on its own structures, on Cu, Ru, Mo and TiN, r²SCAN+rVV10 bound molecules more strongly by 0.42 eV on average (44%, in 38 cases), and atoms and radicals by 0.45 eV (12%, in 17). rev-vdW-DF2 did so by 21% and 13%. In 70 random cases, two searches that were at least as thorough as this one differed by over 0.05 eV in five (by up to 1.2 eV, or about 50%), and in a sixth only one of them found a minimum with the molecule whole. So a lower structure is missed in a few per cent or more. In 25 cases, 1.3 to 2 times the area moved the energy by 0.02 eV on average (1%), and 0.19 at most. On ten metallic faces two more held layers moved CO's and O's energies by 0.06 eV on average (2%), and by 0.13 at most.", "notes": ["The energies count from a single molecule, but its vapour can be largely dimers or larger clusters, from which it would bind less strongly."], "adsorption_energy_eV": {"r²SCAN+rVV10": -0.75, "rev-vdW-DF2": -0.6, "vdW-DF2": -0.42}, "agreement": "The 3 functionals agree on the sign. They span 0.33 eV, or 44% of r²SCAN+rVV10's value.", "the_same_from_half_of_Al2Cl6_eV": {"r²SCAN+rVV10": -0.03, "rev-vdW-DF2": 0.03, "vdW-DF2": 0.07}, "log10_of_the_desorption_rate_per_s": {"about": "Only an estimate, which takes the binding energy for the barrier. Its prefactor of 1e16 per second is assumed, and could be off by two or three powers of ten. Each 0.1 eV of error in the energy is about another, and r²SCAN+rVV10 mostly binds too strongly, so the true rate is probably higher, and may lie outside the range. A reaction may come first.", "150 °C": {"r²SCAN+rVV10": 7, "range_over_the_functionals": [7, 11]}, "300 °C": {"r²SCAN+rVV10": 9, "range_over_the_functionals": [9, 12]}}, "in_r²SCAN+rVV10": {"geometry": {"about": "A bond here is a distance within 0.4 Å of the sum of two covalent radii, or 0.3 Å with H.", "binding": "Its Al is bonded to 1 Ru of the surface.", "bonds_to_the_surface": {"adsorbate Al (which had bonds to 3 Cl) to surface Ru (which had 3 H among its neighbours)": {"ang": [2.78], "bond_index_ICOBI": [0.26]}}, "height_of_its_lowest_Al_over_the_outermost_Ru_ang": 2.86, "its_most_changed_bonds_free_and_adsorbed_ang": {"Al–Cl": [[2.066, 2.131], [2.066, 2.13], [2.066, 2.129]]}, "angles_free_and_adsorbed_deg": {"at its bonded Al": [[120.0, 120.0, 120.0], [112.4, 112.4, 112.4]]}, "largest_move_in_the_slab_but_for_H_ang": {"Ru": 0.09}, "shortest_distance_to_its_periodic_images_ang": 7.61}, "parts_of_the_energy_eV": {"straining_the_slab": 0.13, "straining_the_adsorbate": 0.65, "joining_the_two_in_those_shapes": -1.53}, "rVV10's_term_within_the_whole_eV": -0.46, "bader_charges_e": {"net_on_the_adsorbate's_atoms": -0.01, "at_its_closest_bonds_before_and_after": {"adsorbate Al (which had bonds to 3 Cl)": [2.44, 2.41], "surface Ru (which had 3 H among its neighbours)": [0.21, -0.07]}}, "dipole_of_the_free_adsorbate_debye": 0.0, "work_function_clean_and_covered_eV": [5.08, 6.29], "d_band_centre_of_the_clean_site_from_the_fermi_level_eV": {"Ru": -1.82}, "vibrations": {"about": "Harmonic and unscaled. The slab is fixed but for atoms bonded to the adsorbate (unless 6.5 or more times as heavy as their partner), so some modes are partly the slab's. The zero-point change is with all of it fixed. The adsorbed list has only modes with over 12% of their kinetic energy on the adsorbate. Modes against the surface are rough, and those under 100 cm⁻¹ aren't listed.", "free_per_cm": [626, 624, 385, 200, 146, 145], "adsorbed_per_cm": [516, 515, 371, 204, 143, 143], "change_of_zero_point_energy_on_adsorption_eV": 0.01}, "other_relaxed_structures": [{"binding": "Its Al is near enough to the surface's H for a long or partial bond.", "closest_bonds": ["adsorbate Al (which had bonds to 3 Cl) to surface H (which had bonds to 3 Ru), 2.03 Å"], "energy_from_the_same_zero_eV": -0.66}], "structure": {"about": "In Å, from the slab's nearest atom, with z along the outward normal.", "cell_ang": [[10.788, 0.0, 0.0], [-5.394, 9.343, 0.0], [0.0, 0.0, 28.0]], "adsorbate": ["Al 0.09 -1.46 1.81", "Cl 1.37 0.14 2.40", "Cl -1.92 -1.16 2.42", "Cl 0.85 -3.36 2.41"], "nearest_atoms_of_the_slab": ["H 0.00 0.00 0.00", "H 1.40 -2.14 0.00", "H -1.16 -2.26 0.00", "Ru 0.08 -1.47 -0.96", "H 2.84 0.08 -0.04", "H 0.05 -4.62 -0.04", "H -2.63 0.14 -0.04", "H 1.44 2.45 -0.01", "H 2.80 -4.60 -0.01", "H -3.98 -2.25 -0.01", "Ru 1.44 0.88 -1.05", "Ru 1.44 -3.81 -1.05", "Ru -2.63 -1.47 -1.05"]}}, "as_the_other_functionals_relaxed_it": {"rev-vdW-DF2": {"lattice_longer_by_percent": 0.5, "bond_from_its_Al_to_Ru_ang": 2.82}, "vdW-DF2": {"lattice_longer_by_percent": 3.6, "binding": "No atom of it is within bonding distance of the surface, and it has no ordinary hydrogen bond.", "distance_from_its_Al_to_Ru_ang": 3.95}}, "orbital_levels_from_the_vacuum_eV": {"about": "An empty level within 1.2 eV of the vacuum is left out.", "r²SCAN+rVV10": {"free_adsorbate": {"highest_filled": -8.32, "lowest_empty": -1.8}}}, "runs_below": "They are those on the slab with its adsorbate, and any that ran out of memory. The references' had like inputs, and are left out with their warnings. The first steps were stopped after six on purpose, which the DFT code can call a failure.", "run_times": ["relaxations with a learned potential, and not DFT (84 atoms): 20 s on one shared H100.", "search for poses with the learned potential PET-MAD-S 1.6.0 and D3 (84 atoms): 735 s on 16 vCPUs (AMD EPYC).", "r²SCAN+rVV10 first steps from several poses in the DFT code, 3 runs (84 atoms): 477 to 911 s each on 8 vCPUs (AMD EPYC).", "r²SCAN+rVV10 relaxation, 3 runs (84 atoms): 85 to 131 s each on 8 vCPUs (AMD EPYC).", "r²SCAN+rVV10 forces at displaced structures, for vibrations, in the DFT code (84 atoms): 2,473 s on 8 vCPUs (AMD EPYC).", "r²SCAN+rVV10 single point, 2 runs (84 atoms): 378 to 625 s each on 8 vCPUs (AMD EPYC).", "rev-vdW-DF2 relaxation (84 atoms): 146 s on 8 vCPUs (AMD EPYC).", "rev-vdW-DF2 single point (84 atoms): 162 s on 8 vCPUs (AMD EPYC).", "vdW-DF2 relaxation (84 atoms): 656 s on 8 vCPUs (AMD EPYC).", "vdW-DF2 single point (84 atoms): 113 s on 8 vCPUs (AMD EPYC)."]}